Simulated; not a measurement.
{"formula": "KNdW2O8", "space_group": "C2/m", "property": "band gap", "method": {"name": "HSE06, without phonons or spin–orbit coupling, but for the values that name the coupling", "program": "our DFT code"}, "notes": ["HSE06's band edges were sought on its k-mesh, at points where the ground state's bands lie at or near their edges, and where its own levels pointed to a narrower gap. So a place that symmetry doesn't fix is usually taken from those bands, and is only rough.", "Real 4f levels can lie within the gap, and absorb light below it.", "Coordinates of k are in the reciprocal axes of the conventional cell.", "The remaining notes are on the crystal's structure and ground state.", "Nd is calculated as trivalent, with its 4f electrons held in the core, so their moment and levels are left out. Its PAW file is pslibrary's, regenerated with an added f projector that was set by agreement with VASP.", "The ground state's values with spin–orbit coupling are our DFT code's without it, plus the changes that VASP finds in r²SCAN, since our DFT code can't add it with our PAW files that hold 4f electrons in the core."], "structure": {"cell": {"a": 10.217, "b": 10.813, "c": 7.51, "beta": 126.16}, "sites": [["K", "4i", 0.1885, 0, 0.5253], ["Nd", "4g", 0, 0.1957, 0], ["W", "4h", 0, 0.3352, 0.5], ["W", "4i", 0.2996, 0, 0.0558], ["O", "4i", 0.0768, 0, 0.896], ["O", "4i", 0.4846, 0, 0.6584], ["O", "8j", 0.0453, 0.2359, 0.3553], ["O", "8j", 0.1695, 0.373, 0.0659], ["O", "8j", 0.2185, 0.3742, 0.736]], "relaxed_in": "r²SCAN", "starting_structure": "a measured one from the Crystallography Open Database"}, "values": {"band_gap_eV": 5.18, "gap_type": "indirect, but nearly direct", "valence_top_at": "near k = (0, 0.6, 0)", "conduction_bottom_at": "near k = (0, 0.36, 0)", "least_direct_gap_eV": 5.19, "least_direct_gap_at": "near k = (0, 0.46, 0)", "band_gap_with_spin_orbit_eV": 5.11, "least_direct_gap_with_spin_orbit_eV": 5.12}, "ground_state": {"method": "r²SCAN", "program": "our DFT code", "energy_above_hull_meV_per_atom": 0, "band_gap_eV": 4.1, "band_gap_with_spin_orbit_eV": 4.03, "magnetic_order_without_4f_moments": "none"}, "notes_on_the_results": {"notes": ["At their nearest, the two edges' k-points lie 0.14 Å⁻¹ apart.", "The gap with spin–orbit coupling is HSE06's, less the 0.07 eV that the coupling takes from the gap in VASP's r²SCAN on this structure. That is only an estimate. The least direct gap with it is estimated in the same way. The coupling can't be added in our DFT code, since our PAW files with 4f electrons in the core are only scalar-relativistic."], "on_the_method": {"known_error": "In our tests on 35 oxides of early transition metals to which it gave over 4 eV, HSE06's gap was always wider than the measured one, mostly an edge of absorption, by 1.0 eV on average."}}, "run_times": {"this_property": ["Our DFT code, HSE06 single point with band energies (24 atoms, 16 k-points, bands at 7 k-points): 2.0 min on 16 vCPUs (AMD EPYC)."]}}